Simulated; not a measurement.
{"formula": "NiCoPuO6", "space_group": "P-31c", "property": "effective masses", "method": {"name": "r²SCAN+U without spin–orbit coupling or phonons, as the bare bands' conductivity masses, averaged over each edge's carriers at 300 K", "program": "The DFT code and BoltzTraP2 26.3.1"}, "notes": ["A carrier's mass is the harmonic mean over directions.", "The distance to the next band is the least at one k-point, among the states within 0.1 eV of the edge.", "A density-of-states mass is that of one band with both spins which would hold as many carriers.", "The moments are held in their order, which a real crystal may have lost at 300 K. Another order, even of nearly the same energy, can halve or double a heavy mass.", "These masses can depend strongly on the U, and with the same U two codes differed by a quarter in one of our tests. Real carriers in such a crystal may hop as small polarons, which are left out.", "In reality an actinide's 5f bands are much changed by spin–orbit coupling and by correlation, which are left out, so the figures for any edge that is made of them are only a rough guide.", "The remaining notes are on the crystal's structure and ground state.", "A partly filled 5f shell has several states in r²SCAN, and a calculation can end in one that is up to 0.1 eV per atom above the lowest, with another gap and another ranking of the magnetic orders.", "r²SCAN puts the filled 5f levels of plutonium too high and the empty ones too low, so the real gap may be much wider than r²SCAN's, as it was by 1.5 to 2 eV in our tests of three dioxides.", "With spin–orbit coupling a gap in r²SCAN+U is usually too narrow, so it needn't be nearer the real one than the gap without.", "r²SCAN+U can choose the wrong magnetic order, or give one to a crystal that really has none."], "caution": "Some of these results are doubtful; see the notes after them.", "structure": {"cell": {"a": 4.993, "c": 8.926}, "sites": [["Ni", "2b", 0, 0, 0], ["Co", "2c", "1/3", "2/3", 0.25], ["Pu", "2d", "2/3", "1/3", 0.25], ["O", "12i", 0.0152, 0.3501, 0.1311]], "relaxed_in": "r²SCAN+U (U = 2.4 eV on Ni and 2.3 eV on Co)", "starting_structure": "a calculated one from the Alexandria database"}, "values": {"electron_mass_mₑ": 10, "electron_masses_by_direction_mₑ": {"in the ab plane": 9.7, "along c": 10}, "electron_density_of_states_mass_mₑ": 6.4, "effective_density_of_conduction_states_at_300_K_per_cm3": 4.1e+20, "conduction_bottom_at": "Γ", "distance_to_the_next_conduction_band_of_its_spin_eV": 0.0, "distance_to_the_conduction_bottom_of_the_other_spin_eV": 0.28, "hole_mass_mₑ": 3.3, "hole_masses_by_direction_mₑ": {"in the ab plane": 5.4, "along c": 1.9}, "hole_density_of_states_mass_mₑ": 4.6, "effective_density_of_valence_states_at_300_K_per_cm3": 2.4e+20, "valence_top_at": "Γ", "distance_to_the_next_valence_band_of_its_spin_eV": 0.0, "distance_to_the_valence_top_of_the_other_spin_eV": 0.47}, "ground_state": {"method": "r²SCAN+U", "program": "dft", "energy_above_hull_meV_per_atom": 78, "magnetic_order": "ferromagnetic"}, "notes_on_the_results": {"notes": ["Two bands of one spin meet at the valence top, to within 5 meV.", "The gap of these bands, 1.11 eV, is well under HSE06's, 2.17, so their edges may be other states than the real ones, or have other shapes.", "The remaining notes are on the crystal's structure and ground state.", "The ground state's moments on plutonium are the spins alone, without the orbital moments that spin–orbit coupling brings. The real moments on plutonium, and their order, may be quite different, or they may vanish."], "on_the_method": {"known_error": "We have no test on magnets or on bands as narrow as its electrons' and holes', whose masses depend strongly on the functional and the U, and whose real carriers often hop as small polarons."}}, "run_times": {"this_property": ["r²SCAN+U single point with band energies, 5 runs (18 atoms, 320 k-points, spin-polarised): from 42 s (bands at 44 k-points) to 2.1 min (bands at 320 k-points) on 16 vCPUs (Intel Xeon), summing to 7.3 min.", "BoltzTraP2, band interpolation and Boltzmann transport (18 atoms, 18 bands, 478 irreducible k-points): 10 s on 4 vCPUs (AMD EPYC).", "Together these used 1.9 vCPU-hours."]}}